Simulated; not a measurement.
{"formula": "Ca4Ag2ZnIn", "space_group": "R-3m", "property": "orbital make-up of the electronic states", "method": {"name": "r²SCAN, with Löwdin's projections of the states", "program": "our DFT code", "known_error": "In our tests on 61 crystals, our DFT code and VASP agreed within 0.05 eV on a centre and 1 point on a share nine times in ten, but another choice of orbitals often changes a share by 10 to 60% of itself, and typically moves a centre by 0.1 eV, or by 0.3 for an early metal's d and 0.7 for a metal's p."}, "notes": ["Our DFT code projects the states on free atoms' orbitals, made orthogonal by Löwdin's method, and our own script averages over energy, so counts and shares are approximate.", "A shell's centre is the mean energy of the middle 80% of its filled states, over all its element's atoms, and its marks are the means around their 10% and 90% points. Its count includes its share of the bonds, so a formally empty shell has one too.", "In our tests against measurement (in arXiv:1505.05245 and arXiv:2007.11150), r²SCAN put the d states of Zn and Cd 1.6 to 3.2 eV too high.", "Energies are from the Fermi level, and states are counted down to −12 eV, or −17 for Zn 3d, In 5s and In 5p. A shell may have gaps between its marks, so its centre is a mean and needn't be a level. Weight in a distant band can pull a mark far out, and the centre too.", "Densities of states are of both spins, and are converged to about 5%, except beside narrow peaks and in dips. Those at the Fermi level are averaged over about 0.1 eV, so beside a steep edge they take in its tail.", "The rest of the states lies in shells that aren't named, such as most elements' outer s, or in no orbital, as between the atoms. Most metals' empty p shells aren't projected on, so their neighbours' counts and shares take in part of that weight.", "The empty d shell of Ca is projected on for the shares, and not for the counts.", "The d shell of Ca is wide enough to take in part of the neighbours' states, so its weight at the Fermi level can be too high.", "These states are calculated without spin–orbit coupling, which would split In 5p."], "structure": {"cell": {"a": 5.258, "c": 25.793}, "sites": [["Ca", "6c", 0, 0, 0.1225], ["Ca", "6c", 0, 0, 0.373], ["Ag", "6c", 0, 0, 0.2482], ["Zn", "3a", 0, 0, 0], ["In", "3b", 0, 0, 0.5]], "relaxed_in": "r²SCAN", "starting_structure": "a calculated one from the Alexandria database"}, "values": {"filled_shells": {"Ag 4d": {"electrons_per_atom": 9.9, "centre_eV": -4.8, "lower_mark_eV": -5.0, "upper_mark_eV": -4.6}, "Zn 3d": {"electrons_per_atom": 10.0, "centre_eV": -7.36, "lower_mark_eV": -7.4, "upper_mark_eV": -7.3}, "In 5s": {"electrons_per_atom": 1.6, "centre_eV": -5.22, "lower_mark_eV": -6.3, "upper_mark_eV": -2.4}, "In 5p": {"electrons_per_atom": 3.5, "centre_eV": -1.2, "lower_mark_eV": -3.5, "upper_mark_eV": -0.3}}, "states_at_the_fermi_level_per_eV_per_atom": 0.49, "mean_states_per_eV_per_atom_in_ranges_from_the_fermi_level": {"−1.5 to 0 eV": 0.51, "−0.3 to 0 eV": 0.46, "0 to 0.3 eV": 0.62, "0 to 1.5 eV": 0.48}, "shares_at_the_fermi_level_percent": {"Ca 3d": 50, "In 5p": 12, "Ag 4d": 2, "In 5s": 1, "the rest": 36}, "states_at_the_fermi_level_per_eV_per_atom_of_its_element": {"Ca 3d": 0.48, "Ag 4d": 0.037, "Zn 3d": 0.003, "In 5s": 0.028, "In 5p": 0.46}}, "ground_state": {"method": "r²SCAN", "program": "our DFT code", "energy_above_hull_meV_per_atom": 43, "magnetic_order": "none"}, "notes_on_the_results": {"notes": ["Within 1.5 eV of the Fermi level the density of states, per eV and atom and averaged over about 0.1 eV, is highest (0.96) at −0.50 eV. It stays above half of that from −0.78 to −0.23 eV. Within 1.5 eV of the Fermi level it is lowest (0.24) at +1.10 eV."]}, "run_times": {"this_property": ["Our DFT code, r²SCAN single point with density of states, 2 runs (8 atoms, 8×8×8 k-mesh, 15×15×15 k-mesh for the density of states): 29 to 33 s each on 16 vCPUs (AMD EPYC).", "Of these, the runs added for the analysis of the shells (methods run: r²SCAN) used 8.8 vCPU-minutes.", "Of these, the runs added for the analysis of the Fermi level (methods run: r²SCAN) used 7.7 vCPU-minutes.", "A calculation may also rest on runs that weren't added for it."]}}